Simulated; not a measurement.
{"formula": "Zn2GeO4", "space_group": "R-3", "property": "relaxed structure and ground state", "method": {"name": "r²SCAN+D4", "program": "dft", "in_general": "The crystal is relaxed with density functional theory in a plane-wave PAW code, using r²SCAN+D4, with spin. That is r²SCAN, a meta-GGA functional, with the D4 correction for dispersion forces. DFT starts from a learned potential's guess (PET-MAD or PET-OMat) where that lies near the starting structure, and from the starting structure too where the guess goes far. A few collinear magnetic orders are tried wherever a moment survives, and the relaxation keeps the starting symmetry unless such an order lowers it. All this is at 0 K, for perfectly ordered crystals, without zero-point energy, spin–orbit coupling or a Hubbard U. D4 adds an attraction between pairs of atoms, whose strength goes by their elements, their numbers of neighbours and their estimated charges, and a term for triples. For many elements the pairs' strength can change abruptly with the number of neighbours, which put steps of up to 40 meV per atom in the energies of their measured crystals as we scaled the cells. Such steps turned up with Be, Na, Mg, K, Ca, Cr, Mn, Fe, Co, Ni, Rb, Sr, Tc, Ru, Pd, In, Sn, Cs, Ba, Eu, Re, Os, Tl and Pb, though seldom with some of them. Smaller ones, of up to about 7 meV per atom, also turned up with some of the other elements, most often Mo and W."}, "structure": {"cell": {"a": 14.206, "c": 9.497}, "sites": [["Zn", "18f", 0.0226, 0.2121, 0.0843], ["Zn", "18f", 0.0251, 0.2158, 0.4172], ["Ge", "18f", 0.0205, 0.2148, 0.7498], ["O", "18f", 0.0029, 0.3282, 0.7485], ["O", "18f", 0.085, 0.209, 0.9037], ["O", "18f", 0.0887, 0.2112, 0.5975], ["O", "18f", 0.102, 0.2141, 0.2503]], "relaxed_in": "r²SCAN+D4", "starting_structure": "a measured one from the Crystallography Open Database", "before_relaxation": {"space_group": "R-3", "cell": {"a": 14.27, "c": 9.581}, "sites": [["Zn", "18f", 0.021, 0.215, 0.083], ["Zn", "18f", 0.021, 0.215, 0.417], ["Ge", "18f", 0.021, 0.215, 0.75], ["O", "18f", 0.001, 0.329, 0.75], ["O", "18f", 0.091, 0.221, 0.904], ["O", "18f", 0.091, 0.222, 0.597], ["O", "18f", 0.109, 0.223, 0.25]]}}, "values": {"volume_Å3_per_atom": 13.17, "density_g_per_cm3": 4.81, "formation_energy_eV_per_atom": -1.774, "band_gap_eV": 2.76, "least_direct_gap_eV": 2.76, "magnetic_order": "none"}, "measured": ["Measured at an unlisted temperature: a = 14.270 Å and c = 9.581 Å (Soviet Physics Crystallography 15, 387, 1970; COD 9014631). The relaxed volume is 1.8% smaller. In the measured cell, the relaxed fractional coordinates put every atom within 0.15 Å of its measured place."], "notes_on_the_results": {"notes": ["Relaxed Zn₂GeO₄: space group R-3, 42 atoms in the primitive cell, 13.17 Å³ per atom, 4.81 g/cm³", "Neighbours: Zn1 and Zn2 have 4 O at 1.93 to 1.97 Å [ZnO₄ tetrahedron, angles 102 to 117°]. Ge has 4 O (2 at 1.75 and 2 at 1.76 Å) [GeO₄ tetrahedron, angles 105 to 112°]. O1, O2, O3 and O4 have 1 Ge at 1.75 to 1.76 Å and 2 Zn at 1.93 to 1.97 Å. The shortest Zn–Ge distance is 3.16 Å and Zn–Zn 3.16 Å.", "DFT ends in this structure both from the starting structure and from a learned potential's guess.", "Formation energy: −1.774 eV per atom, from hcp Zn (space group P6_3/mmc), Ge (space group Fd-3m) and O₂ molecules.", "Magnetism: no moments survive from a start with parallel spins.", "Band gap (r²SCAN+D4): 2.76 eV, direct, at Γ."]}, "run_times": {"this_calculation": ["The learned potential PET-MAD, first guess at the structure, which DFT may not use (42 atoms): 16 s on 4 vCPUs (AMD EPYC).", "r²SCAN+D4 single point, 3 runs (42 atoms): from 8 s to 17 s (both of those: 3×3×3 k-mesh, spin-polarised) on 16 vCPUs (AMD EPYC), summing to 38 s.", "r²SCAN+D4 relaxation, 2 runs (42 atoms, 3×3×3 k-mesh, 5 steps): 8 to 15 s each on 16 vCPUs.", "r²SCAN+D4 single point with band energies, 2 runs (42 atoms, 3×3×3 k-mesh): 9 s (bands at 3 k-points) and 25 s (bands at 47 k-points) on 16 vCPUs.", "Together these used 26 vCPU-minutes."]}}